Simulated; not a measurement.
{"formula": "Cs2Sn3Sb2S10", "space_group": "P2_1/c", "property": "refractive index and optical absorption", "method": {"name": "r²SCAN+rVV10 by independent particles, moved to HSE06's gap, without excitons, local fields, phonons or spin–orbit coupling", "program": "dft", "known_error": "In our tests on 54 crystals with direct gaps over 1.2 eV, it missed the refractive index measured below the gap by 3% on average, while Abbe numbers were about a quarter too high, and absorption near the edge was often only half the measured."}, "notes": ["If p, d or f levels of Sb form a band edge, spin–orbit coupling mixes them, which can brighten a weak or forbidden transition, though not one that parity forbids.", "The onsets share the error of HSE06's gap. In our tests on 150 semiconductors to which it gave 1 to 4 eV, HSE06 missed the measured gap by 0.3 eV on average, and was up to about 1 eV too narrow in ionic ones.", "Coordinates of k are in the reciprocal axes of the conventional cell.", "The remaining notes are on the crystal's structure and ground state.", "The gap in r²SCAN+rVV10 is typically 20 to 30% too narrow, by our tests."], "values": {"refractive_index_at_long_wavelengths": 2.4, "electronic_permittivity": 5.74, "refractive_index_at_589_nm": 2.58, "refractive_index_at_589_nm_by_polarisation": {"at 6° from a": 2.53, "along b": 2.57, "nearly perpendicular to the ab plane": 2.62}, "birefringence_at_long_wavelengths": 0.082, "birefringence_at_589_nm": 0.087, "abbe_number": null, "onset_of_direct_absorption_at_1_per_μm_eV": 2.75, "onset_above_band_gap_eV": 0.12, "onset_of_direct_absorption_at_10_per_μm_eV": 3.08, "direct_absorption_at_589_nm_per_μm": 0, "efficiency_of_an_ideal_solar_cell_0.5_μm_thick_by_direct_absorption_percent": 7.5}, "structure": {"cell": {"a": 7.009, "b": 13.501, "c": 12.037, "beta": 120.37}, "sites": [["Cs", "4e", 0.0345, 0.1634, 0.6514], ["Sn", "2a", 0, 0, 0], ["Sn", "4e", 0.3955, 0.0514, 0.344], ["Sb", "4e", 0.4934, 0.1461, 0.0934], ["S", "4e", 0.0038, 0.0617, 0.2037], ["S", "4e", 0.0962, 0.172, 0.958], ["S", "4e", 0.4269, 0.5271, 0.6346], ["S", "4e", 0.4292, 0.805, 0.6856], ["S", "4e", 0.4285, 0.1045, 0.5538]], "relaxed_in": "r²SCAN+rVV10", "starting_structure": "a calculated one from the Materials Project"}, "ground_state": {"method": "r²SCAN+rVV10", "program": "dft", "energy_above_hull_meV_per_atom": 0, "magnetic_order": "none"}, "notes_on_the_results": {"notes": ["Every transition is moved up by 0.62 eV, which makes the least direct gap 2.71 eV, as in HSE06. The band gap in HSE06 is 2.63 eV, and without phonons nothing is absorbed between the two.", "The transition across r²SCAN+rVV10's least direct gap, at a point near k = (0.13, 0.49, −0.61), is weak: its Kane energy 2|p|²/m is 0.05 eV, as a mean over polarisations. Several states lie at each end, and the Kane energy is summed over those at one end. The first transition at that point whose mean Kane energy is 1 eV or more lies 1.07 eV higher.", "The polarisations' onsets lie close together: their spread, from where one reaches 1 per μm to where all do, is 0.04 eV.", "Up to 10 eV, the mean ε₂, smoothed by 0.1 eV, has peaks of 7.3 at 5.3 eV and 7.1 at 6.9 eV.", "The mean index rises by 0.1868 from 656 to 486 nm, for an Abbe number of 8.4, which doesn't count, since the crystal absorbs at or near those wavelengths.", "Sunlight (AM1.5G) offers 4.7 mA/cm² above the band gap of 2.63 eV, of which a film 500 nm thick on a mirror, with no reflection at its front, absorbs 3.5 by direct transitions. With only the radiative loss of a perfect absorber with that gap, a film's efficiency would be 7.5%."]}, "run_times": {"this_property": ["HSE06 single point with band energies (34 atoms, 6 k-points, bands at 9 k-points): 42 s on 32 vCPUs (AMD EPYC).", "r²SCAN+rVV10 single point with independent-particle optics (34 atoms, 16 k-points, 323 bands, k·p interpolation between the k-points): 70 s on 16 vCPUs (AMD EPYC).", "r²SCAN+rVV10 single point with independent-particle optics (34 atoms, 16 k-points, 1 k-point for the optics, 63 empty bands): 44 s on 16 vCPUs (AMD EPYC).", "Together these used 53 vCPU-minutes."]}}